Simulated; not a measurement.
{"formula": "CsH2Te", "space_group": "Cmcm", "property": "electric field gradients and quadrupole couplings", "method": {"name": "r²SCAN+rVV10", "program": "dft", "known_error": "In our tests on 74 crystals, 83 quadrupole couplings of various elements lay typically 10% from the measured ones, and within 25% four times in five, though small ones can be far off."}, "notes": ["The gradients are for atoms at rest. Vzz is the tensor's principal value of largest size. A coupling is the size of eQVzz/h, for the isotope's tabulated quadrupole moment Q (Stone, IAEA, INDC(NDS)-0833, 2021).", "Spin–orbit coupling is left out, which can move the gradients at and beside Te. In our tests it moved some heavy elements' by next to nothing, and Bi's in Bi₂Se₃ by over half.", "Our tests had no ²H."], "caution": "Some of these results are doubtful; see the notes after them.", "values": {"sites": {"Cs": {"Vzz_1e21_V_per_m2": 6.01, "asymmetry": 0.72, "Vzz_axis": "along c", "isotope": "133Cs", "quadrupole_coupling_size_MHz": 0.498, "highest_NQR_line_MHz": 0.101}, "H": {"Vzz_1e21_V_per_m2": 3.18, "asymmetry": 0.04, "isotope": "2H", "quadrupole_coupling_size_MHz": 0.219, "highest_NQR_line_MHz": 0.167}, "Te": {"Vzz_1e21_V_per_m2": 65.6, "asymmetry": 0.32}}}, "structure": {"cell": {"a": 5.816, "b": 12.871, "c": 5.746}, "sites": [["Cs", "4c", 0, 0.1339, 0.25], ["H", "8f", 0, 0.2745, 0.6849], ["Te", "4c", 0, 0.4569, 0.25]], "relaxed_in": "r²SCAN+rVV10", "starting_structure": "a calculated one from the Alexandria database"}, "ground_state": {"method": "r²SCAN+rVV10", "program": "dft", "energy_above_hull_meV_per_atom": 54, "magnetic_order": "none"}, "notes_on_the_results": {"notes": ["At H and Te, a coarser mesh of k-points may change the gradient by up to a quarter, or by 0.04 × 10²¹ V/m² where it is small.", "The remaining notes are on the crystal's structure and ground state.", "The ground state's bands, in r²SCAN+rVV10, touch or overlap only slightly, and that functional can close a real gap."]}, "run_times": {"this_property": ["r²SCAN+rVV10 single point with electric field gradients, 2 runs (8 atoms): 10 s (864 k-points) and 16 s (1,792 k-points) on 16 vCPUs (Intel Xeon)."]}}